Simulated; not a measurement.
{"material": "rutile TiO₂ with 4 P for Ti and 1 Ti vacancy in 16 formula units, in the lowest arrangement found, stress-free", "wanted": "its permittivity, soft modes and gap, as a capacitor's dielectric", "series": ["rutile TiO₂ with 4 M for Ti and 1 Ti vacancy in 16 formula units, in the lowest arrangement found, stress-free: M changes", "rutile TiO₂ with n times 4 P for Ti and 1 Ti vacancy, in the lowest arrangement found, stress-free: the share changes"], "method": "Plane-wave PAW DFT in VASP 6.6.1 (a patched build, r10 and r13), at 0 K and without spin, in a neutral periodic cell, Ti₁₁P₄O₃₂. It has a cutoff of 600 eV, mostly the GW potentials, a correction for Pulay stress, and 8 k-points, moved a quarter of a step off Γ. The learned potential PET-MAD relaxed all 234 distinct arrangements of the added and missing atoms. It then searched for distortions from 222 shaken starts, and PBEsol relaxed its lowest minimum. The arrangements had two searches, of which the second and longer favoured symmetric ones, and replaced the first only if PBEsol put it 3 meV per formula unit lower. As the cell repeats, its added P atoms form endless sheets of sites under 4.7 Å apart. Each functional relaxed the atoms and the lattice itself, and went on downhill wherever a vibration at Γ was unstable, alone or with a strain, whose stiffness was taken from the learned potential. So only distortions with this cell's period were tried. Force constants are by central differences: along all 138 directions in PBEsol, and along the soft and polar ones (27 in r²SCAN+rVV10 and 33 in the LDA) in the others, with PBEsol's between the rest. Optical permittivities and Born charges are by perturbation theory, which VASP doesn't have for meta-GGAs. So each permittivity that is labelled r²SCAN+rVV10 has that functional's structure and forces, but PBEsol's optical part and Born charges on that structure. For fields of 1 MV/cm, the atoms are relaxed at fixed strain under the field's forces on their zero-field Born charges, with the symmetry that the field leaves. Gaps are on a finer mesh through Γ. A hybrid's is for the r²SCAN+rVV10 structure, as PBEsol's gap there plus the hybrid's change from it on a coarse mesh. The dielectric-dependent hybrid is PBE0 with its share of exact exchange set to 1 over PBEsol's mean optical permittivity there.", "definitions": "Permittivities are relative and at fixed strain, for one domain with classical ions at 0 K, and have no part from moving walls, hopping defects or carriers. a, b and c are the conventional axes of the ideal rutile structure, as this cell deforms them. Where it shears them, values along a, b and c are along the three perpendicular directions that lie nearest to them. A mean is a third of the trace. A numerical range is for every force constant being 0.1 eV/Å² stiffer or softer, and a permittivity is given as over a value where a direction that carries a dipole is too flat to resolve. The permittivity between two fields is the change in electric displacement over the change in field, each applied to the relaxed cell. An axis's soft mode is the lowest transverse vibration that gives at least a tenth of the ions' permittivity along it, or else the one that gives most. Where several give about a tenth, a slight change in the forces can change which that is. A negative frequency is an imaginary one. A polar distortion is one that allows a polarisation which the ions on their ideal sites wouldn't, and may be only a dopant's off-centring. Shifts are from the nearest ideal sites, less the anions' mean shift. Their polarisation has no part from the electrons, and includes that of the atoms that move around a dopant or vacancy, which isn't ferroelectricity. Space groups hold within 0.012 Å, and coordinations are Hoppe's effective ones. A cell's framework is the bonds of the cations on Ti's sites, up to 1.3 times each one's mean length. The cell counts as its phase while it keeps most of the ideal framework's bonds, gains few others, and keeps roughly its shape, so it may be tilted, distorted, or rebuilt around a dopant.", "known_errors": ["Against measurements, where the first method is judged by marks that were set beforehand. In these checks alone, a cell with any polar distortion counts as having a 1/ε of 0, since none of the measured crystals is ferroelectric.", "1/ε of rutile, anatase, SnO₂ and GeO₂ at room temperature, in r²SCAN+rVV10, PBEsol and the LDA: 7 values are off by a mean 27%, 31% and 21%, or with signs −23%, −31% and −19% (mark 20%). That misses.", "1/ε of rutile, titanates and BaZrO₃ under 50 K, in r²SCAN+rVV10, PBEsol and the LDA: 6 values are off by a mean 32%, 49% and 31%, or with signs −27%, −49% and −2.7% (mark 20%). That misses.", "1/ε between undoped oxides or their axes, in r²SCAN+rVV10, PBEsol and the LDA: 20 changes are off by 23%, 24% and 26% of their mean size (mark 50%); the sign is right in 20, 20 and 20 of 20 (mark 80%). That passes. Scored again afterwards, with each polar cell's own permittivity: 20 changes are off by 24%, 26% and 26% of their mean size; the sign is right in 20, 19 and 20 of 20.", "1/ε with doping or alloying, in rutile, perovskites and MgO, where Al in rutile has only a sign, in r²SCAN+rVV10, PBEsol and the LDA: 7 changes are off by 132%, 122% and 136% of their mean size (mark 50%); the sign is right in 8, 5 and 7 of 10 (mark 80%). That misses. Scored again afterwards, with each polar cell's own permittivity: 7 changes are off by 62%, 72% and 63% of their mean size; the sign is right in 8, 6 and 7 of 10.", "SrTiO₃'s permittivity between ±1 MV/cm at room temperature, from a fit that is probably extrapolated, and which of two directions in rutile a field lowers more, in r²SCAN+rVV10, PBEsol and the LDA: 1 value is off by 39%, 54% and 17%, or with signs 39%, 54% and 17% (mark 30%); the sign is right in 1, 1 and 1 of 1 (mark 100%). That misses.", "Undoped oxides' soft modes at room temperature, in r²SCAN+rVV10, PBEsol and the LDA: 11 values are off by a mean 17%, 27% and 15%, or with signs −14%, −27% and −9% (mark 15%). That misses.", "Undoped oxides' lattice constants at room temperature, in r²SCAN+rVV10, PBEsol and the LDA: 12 values are off by a mean 0.2%, 0.3% and 1.2%, or with signs −0.2%, −0.3% and −1.2% (mark 0.5%). That passes.", "Undoped oxides' optical permittivity, which for the first method is PBEsol's on its structure, in r²SCAN+rVV10, PBEsol and the LDA: 7 values are off by a mean 15%, 16% and 15%, or with signs 15%, 16% and 15% (mark 10%). That misses.", "Undoped oxides' gaps, mostly optical ones, in HSE06, the dielectric-dependent hybrid, r²SCAN+rVV10, PBEsol and the LDA: 18 values are off by a mean 8%, 6%, 29%, 42% and 40%, or with signs −2.6%, 3.0%, −29%, −42% and −40% (mark 10%); 11 changes are off by 38%, 20%, 38%, 48% and 43% of their mean size (mark 50%); the sign is right in 10, 11, 10, 9 and 10 of 11 (mark 80%). That passes.", "Undoped rutile TiO₂ is much too soft here. Its permittivity in r²SCAN+rVV10 is about 270 along a and 440 along c, against a measured 90 and 167 at room temperature, and 115 and 251 at 4 K (Samara and Peercy). So it probably turns polar too readily with strain or dopants. In PBEsol even the stress-free crystal distorts, by its vibration at (½, ½, ¼), which the real one doesn't.", "A ferroelectric cell's permittivity is that of one frozen domain. So a dopant or strain that makes it more polar can lower it here, and yet raise it at room temperature, by bringing the Curie point nearer. No such permittivity has a check against measurements.", "A finer k-mesh moved a soft mode's force constant by up to 0.1 eV/Å² in rutile, anatase and SrTiO₃, which is about 3% of a permittivity of 100, and 30% of one of 1,000. Equivalent axes can differ by as much. Four cases were repeated whole on finer meshes, which moved their gaps by under 1%.", "In the first 63 repeats in Quantum ESPRESSO, with other potentials, PBEsol's 1/ε differed by a median 3%. Soft crystals differed more: KTaO₃'s permittivity was about 330 here and 2,500 there, and BaO's 109 and 75.", "A doped cell is one arrangement, and not an average over them. So the arrangement, and the cell's shape, can decide the sign of a change, and of a trend with the share.", "The learned potential slightly favours polar forms. Of the first 135 cells that were searched again from another seed, two ended lower, by 1 and 4 meV per formula unit. "], "doubts": ["Some of these results are doubtful; see the notes after them."], "static_permittivity_along_a_b_c": {"r²SCAN+rVV10": [32.0, 35.0, 37.9], "PBEsol": [34.9, 34.5, 33.6], "LDA": [28.9, 32.4, 36.1]}, "mean_static_permittivity": {"r²SCAN+rVV10": 35.0, "PBEsol": 34.3, "LDA": 32.5}, "principal_static_permittivities": {"r²SCAN+rVV10": [21.1, 35.2, 48.6], "PBEsol": [20.7, 32.9, 49.3], "LDA": [20.6, 31.8, 45.1]}, "optical_permittivity_along_a_b_c": {"PBEsol on the r²SCAN+rVV10 structure": [5.01, 5.1, 5.7], "PBEsol": [4.89, 4.95, 5.56], "LDA": [5.06, 5.16, 5.76]}, "along a (the most polarisable axis in PBEsol)": {"static_permittivity's_numerical_range": {"r²SCAN+rVV10": [31.2, 33.0], "PBEsol": [33.6, 36.5], "LDA": [28.3, 29.7]}, "permittivity_between_fields_of_±1_MV_per_cm": {"r²SCAN+rVV10": 32.5, "PBEsol": 36.5, "LDA": 29.1}, "polarisation_gained_in_each_field_uC_per_cm2": {"r²SCAN+rVV10": [2.78, 2.8], "PBEsol": [3.45, 2.84], "LDA": [2.47, 2.5]}, "energy_stored_in_each_field_J_per_cm3": {"r²SCAN+rVV10": [1.39, 1.4], "PBEsol": [1.81, 1.39], "LDA": [1.23, 1.25]}}, "soft_mode_along_a_b_c_per_cm": {"r²SCAN+rVV10": [92, 89, 89], "PBEsol": [78, 78, 78], "LDA": [152, 98, 89]}, "its_share_of_the_ions'_permittivity": {"r²SCAN+rVV10": [0.09, 0.1, 0.18], "PBEsol": [0.17, 0.13, 0.13], "LDA": [0.11, 0.16, 0.11]}, "the_cell's_lowest_and_highest_optical_vibration_per_cm": {"PBEsol": [78, 1114]}, "gap_eV": {"r²SCAN+rVV10": 2.72, "PBEsol": 2.43, "LDA": 2.33, "HSE06": 3.92, "dielectric-dependent hybrid": 4.1}, "dielectric-dependent_hybrid's_share_of_exact_exchange": 0.19, "space_group": {"r²SCAN+rVV10": "P1, with a polar distortion", "PBEsol": "P1, with a polar distortion", "LDA": "P1, with a polar distortion"}, "a_b_c_A": {"r²SCAN+rVV10": [4.68, 4.908, 2.886], "PBEsol": [4.734, 4.968, 2.882], "LDA": [4.642, 4.867, 2.859]}, "angles_deg": {"r²SCAN+rVV10": [91.6, 91.9, 95.6], "PBEsol": [91.7, 91.7, 96.8], "LDA": [91.6, 91.9, 95.4]}, "volume_per_formula_unit_A3": {"r²SCAN+rVV10": 32.95, "PBEsol": 33.62, "LDA": 32.12}, "mean_polar_shift_of_Ti_along_a_b_c_A": {"r²SCAN+rVV10": [0.027, -0.002, -0.03], "PBEsol": [0.041, -0.012, -0.042], "LDA": [0.026, 0.004, -0.025]}, "polarisation_of_the_ions'_shifts_by_formal_charges_uC_per_cm2": {"r²SCAN+rVV10": 26.0, "PBEsol": 25.7, "LDA": 26.7}, "what_explains_them_in_r²SCAN+rVV10": {"by_element": {"Ti": {"mean_bond_A": 1.917, "shortest_bond_A": 1.738, "coordination": 5.1, "largest_shift_A": 0.54, "mean_PBEsol_born_charge_along_a_b_c_e": [5.12, 5.26, 6.07]}, "P": {"mean_bond_A": 1.542, "shortest_bond_A": 1.513, "coordination": 4.0, "largest_shift_A": 0.92, "mean_PBEsol_born_charge_along_a_b_c_e": [4.14, 4.04, 5.11]}, "O": {"largest_shift_A": 0.93, "mean_PBEsol_born_charge_along_a_b_c_e": [-2.28, -2.31, -2.73]}}, "framework's_bonds": {"ideal": 90, "lost": 11, "new": 0}, "valence_edge": {"over_the_mean_potential_at_the_oxygen_cores_eV": 122.74, "elements'_shares": {"O": 0.97}}, "conduction_edge": {"over_the_mean_potential_at_the_oxygen_cores_eV": 125.45, "elements'_shares": {"Ti": 0.94, "O": 0.06}}}, "changes": {"from": "rutile TiO₂, stress-free", "1000 over the mean static permittivity": {"r²SCAN+rVV10": 25.5, "PBEsol": 27.0, "LDA": 26.7, "methods_agree_on_the_sign": "yes"}, "the permittivity between fields of ±1 MV/cm along the most polarisable axis": {"r²SCAN+rVV10": -271.5, "PBEsol": -378.5, "LDA": -242.9, "methods_agree_on_the_sign": "yes"}, "the gap, in eV": {"r²SCAN+rVV10": 0.51, "PBEsol": 0.56, "LDA": 0.49, "HSE06": 0.52, "dielectric-dependent hybrid": 1.1, "methods_agree_on_the_sign": "yes"}}, "r²SCAN+rVV10_structure": {"cell_A": [[4.343, 4.582, 5.626], [4.542, 4.754, -5.913], [-4.805, 5.222, -5.758]], "fractional_positions": {"Ti": "0.1369 0.3698 0.0002; 0.9942 0.0031 0.9963; 0.3360 0.1436 0.9427; 0.3371 0.6185 0.4836; 0.2427 0.2439 0.4390; 0.6480 0.3685 0.5263; 0.2479 0.7493 0.0097; 0.6550 0.8709 0.0603; 0.9006 0.6109 0.0267; 0.6985 0.3083 0.9443; 0.7523 0.7473 0.5124", "P": "0.0487 0.9556 0.4081; 0.0251 0.4473 0.5732; 0.6137 0.9873 0.5735; 0.5504 0.5262 0.0787", "O": "0.0909 0.0992 0.4518; 0.1826 0.2590 0.6865; 0.4693 0.0153 0.6290; 0.0422 0.4563 0.2711; 0.1040 0.5989 0.9847; 0.2739 0.2528 0.2580; 0.1585 0.1327 0.0249; 0.3231 0.3427 0.9551; 0.5775 0.1172 0.9729; 0.0545 0.9579 0.8475; 0.3646 0.6525 0.9047; 0.1053 0.5795 0.4758; 0.2352 0.8255 0.4735; 0.4997 0.4837 0.7494; 0.2217 0.7588 0.2033; 0.4113 0.3847 0.5005; 0.5917 0.6065 0.5007; 0.7871 0.2292 0.8058; 0.5104 0.5087 0.2364; 0.6895 0.1422 0.5411; 0.8556 0.4146 0.4733; 0.6503 0.3461 0.1213; 0.9379 0.0428 0.1900; 0.7593 0.7933 0.7234; 0.9786 0.5035 0.6965; 0.5601 0.9679 0.4005; 0.4096 0.8973 0.0039; 0.7437 0.7755 0.3014; 0.6753 0.6432 0.0524; 0.8496 0.8466 0.0106; 0.8782 0.4258 0.9701; 0.9466 0.8648 0.5090"}}, "notes_on_the_results": {"doubts": ["In r²SCAN+rVV10, PBEsol and the LDA the cell is polar, so its permittivity may be a frozen ferroelectric's, and far from that at room temperature."]}, "run_times": ["a search with the learned potential PET-MAD, 3 runs (47 atoms): 501 to 1,307 s each on 16 vCPUs (AMD EPYC, Intel Xeon).", "a search with the learned potential PET-MAD, 3 runs (47 atoms): 784 to 1,402 s each on 32 vCPUs (AMD EPYC).", "PBEsol relaxation in VASP, 13 runs (47 atoms): 167 to 873 s each on 32 vCPUs (AMD EPYC, Intel Xeon).", "PBEsol forces on displaced atoms in VASP, 45 runs (47 atoms): 1,013 to 3,745 s each on 32 vCPUs (AMD EPYC, Intel Xeon).", "r²SCAN+rVV10 relaxation in VASP, 11 runs (47 atoms): 717 to 2,291 s each on 32 vCPUs (AMD EPYC, Intel Xeon).", "PBEsol permittivity and Born charges by perturbation theory in VASP, 4 runs (47 atoms): 1,313 to 3,719 s each on 32 vCPUs (AMD EPYC, Intel Xeon).", "r²SCAN+rVV10 forces on displaced atoms in VASP, 27 runs (47 atoms): 790 to 1,944 s each on 32 vCPUs (AMD EPYC, Intel Xeon).", "LDA relaxation in VASP, 7 runs (47 atoms): 222 to 1,224 s each on 32 vCPUs (AMD EPYC, Intel Xeon).", "LDA forces on displaced atoms in VASP, 22 runs (47 atoms): 216 to 1,702 s each on 32 vCPUs (AMD EPYC, Intel Xeon).", "r²SCAN+rVV10 relaxation under constant forces in VASP, 2 runs (47 atoms): 2,456 to 2,904 s each on 32 vCPUs (AMD EPYC).", "r²SCAN+rVV10 levels on a fine mesh in VASP (47 atoms): 1,286 s on 32 vCPUs (AMD EPYC).", "PBEsol relaxation under constant forces in VASP, 2 runs (47 atoms): 517 to 1,176 s each on 32 vCPUs (AMD EPYC, Intel Xeon).", "PBEsol levels on a fine mesh in VASP, 4 runs (47 atoms): 623 to 1,017 s each on 32 vCPUs (AMD EPYC, Intel Xeon).", "LDA permittivity and Born charges by perturbation theory in VASP (47 atoms): 2,602 s on 32 vCPUs (Intel Xeon).", "LDA relaxation under constant forces in VASP, 2 runs (47 atoms): 436 to 1,004 s each on 32 vCPUs (AMD EPYC).", "LDA levels on a fine mesh in VASP (47 atoms): 715 s on 32 vCPUs (AMD EPYC).", "HSE06 single point in VASP, 3 runs (47 atoms): 935 to 1,545 s each on 32 vCPUs (AMD EPYC, Intel Xeon).", "dielectric-dependent hybrid single point in VASP (47 atoms): 1,497 s on 32 vCPUs (AMD EPYC)."]}